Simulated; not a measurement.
{"formula": "RbAgO", "space_group": "I4/mmm", "property": "Bader charges", "method": {"name": "r²SCAN, with Bader's analysis of the density", "program": "our DFT code", "known_error": "In our tests on over 100 crystals, our DFT code's and VASP's mean charges of an element differed by 0.01 e in the median, and by about 0.3 e at most, in perchlorates, where our DFT code's match a calculation with all the electrons."}, "notes": ["A Bader charge is not an oxidation state: in a salt it's usually smaller, and in an alloy it also counts how the atoms share the space.", "Our own script averages the atoms' charges, and gives any maximum of the density on a bond between two like atoms of a non-metal or metalloid to those atoms.", "The remaining notes are on the crystal's structure and ground state.", "r²SCAN puts Cu's and Ag's filled d levels too high, so such a compound's gap is typically 0.8 to 1.5 eV too narrow, and can close."], "structure": {"cell": {"a": 10.043, "c": 5.794}, "sites": [["Rb", "8i", 0.3144, 0, 0], ["Ag", "8h", 0.3549, 0.3549, 0], ["O", "8j", 0.2111, 0.5, 0]], "relaxed_in": "r²SCAN", "starting_structure": "a measured one from the Crystallography Open Database"}, "values": {"mean_charges_e": {"Rb": 0.82, "Ag": 0.33, "O": -1.15}, "mean_basin_volumes_Å3": {"Rb": 27.2, "Ag": 28.7, "O": 15.3}}, "ground_state": {"method": "r²SCAN", "program": "our DFT code", "energy_above_hull_meV_per_atom": 0, "magnetic_order": "none"}, "notes_on_the_results": {"notes": ["The basins leave out 3% of the cell, where the density is under 0.001 electrons per bohr³."]}, "run_times": {"this_property": ["Our DFT code, r²SCAN single point with Bader charges (12 atoms, 160 k-points): 15 s on 4 vCPUs (AMD EPYC)."]}}